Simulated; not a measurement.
{"series": "RhCl3* + Si* → RhCl2* + SiCl*, on the clean faces of conductors", "what_changes": "the face", "about": "These values are gathered from the members' own records, and the series may have further members that aren't given here. A pair of members is compared in the methods that have both. The methods disagree on it if two put it in opposite orders, each by more than any stated margin, and it's otherwise too close to tell if one is within that margin. Signs are counted likewise. A percentage is null where the mean size is within the margin. Agreement between methods doesn't show that they're right.", "quantities": [{"quantity": "the reaction's energy, in eV", "methods_and_checks": ["Plane-wave PAW DFT. rev-vdW-DF2 made the structures and vibrations, from starts that learned potentials proposed, and r²SCAN+rVV10, optB88-vdW and RPBE are single points on those structures. optB88-vdW is close kin to rev-vdW-DF2, so their agreement shows little, and RPBE has no dispersion, so it binds large fragments too weakly. A star marks what is adsorbed. Each fragment is alone in its cell on a clean face, where a film that grows is crowded and rough. Energies are electronic, with no zero-point energy unless they say so. Against 9 binding energies of H, O and small molecules on Ru, Rh and Ir, derived from measurements, the mean absolute error was 0.33 eV (29% of the mean size) in rev-vdW-DF2, 0.49 (43%) in r²SCAN+rVV10, 0.33 (29%) in optB88-vdW and 0.29 (25%) in RPBE. In rev-vdW-DF2, all of them were too strong. RPBE's error is mostly that of NH₃ and two alkanes, which it binds too weakly or not at all. In rev-vdW-DF2, 7 differences between them of over 0.2 eV (0.61 on average) were 25% off, and 100% had the right sign. So rev-vdW-DF2 missed our pass mark (0.2 eV and 25%, with differences under 50% off and 85% right in sign). Trends between faces are barely tested. No measured case had a halogen, a precursor or a large ligand, or was on Mo or a compound. In all 26 whole reactions that were checked against tabulated enthalpies (of metal halides, carbonyls and RuO₄), all four methods put the way from the gaseous precursor to the film too far uphill, by a mean 1.6 to 1.9 eV a molecule (47% to 57% of the mean size). Their spread doesn't show this error, and how it's shared among the steps is unknown."], "members": [{"member": "MnP-type RhSi(011)", "rev-vdW-DF2": -0.52, "r²SCAN+rVV10": -0.53, "optB88-vdW": -0.44, "RPBE": -0.53}, {"member": "Rh(111)", "rev-vdW-DF2": -0.38, "r²SCAN+rVV10": -0.41, "optB88-vdW": -0.36, "RPBE": -0.75}], "agreement": {"margin": 0.05, "all methods but RPBE": {"on_each_member's_sign": {"agree": 2, "disagree": 0}, "on_each_pair's_order": {"agree": 1, "disagree": 0}}, "all methods": {"on_each_member's_sign": {"agree": 2, "disagree": 0}, "on_each_pair's_order": {"agree": 0, "disagree": 1}}, "r²SCAN+rVV10 against rev-vdW-DF2": {"on_each_member's_sign": {"agree": 2, "disagree": 0}, "on_each_pair's_order": {"agree": 1, "disagree": 0}, "mean_difference": -0.02, "mean_absolute_difference_as_percent_of_the_mean_size": 4.4, "mean_absolute_difference_in_changes_between_members_as_percent_of_their_mean_size": 14.3}, "optB88-vdW against rev-vdW-DF2": {"on_each_member's_sign": {"agree": 2, "disagree": 0}, "on_each_pair's_order": {"agree": 1, "disagree": 0}, "mean_difference": 0.05, "mean_absolute_difference_as_percent_of_the_mean_size": 11.1, "mean_absolute_difference_in_changes_between_members_as_percent_of_their_mean_size": 42.9}, "RPBE against rev-vdW-DF2": {"on_each_member's_sign": {"agree": 2, "disagree": 0}, "on_each_pair's_order": {"agree": 0, "disagree": 1}, "mean_difference": -0.19, "mean_absolute_difference_as_percent_of_the_mean_size": 42.2, "mean_absolute_difference_in_changes_between_members_as_percent_of_their_mean_size": 257.1}}}, {"quantity": "the barrier, as the rise from the reactants to the highest of them, the top and the products, in eV", "methods_and_checks": ["Plane-wave PAW DFT. rev-vdW-DF2 made the structures and vibrations, from starts that learned potentials proposed, and r²SCAN+rVV10, optB88-vdW and RPBE are single points on those structures. optB88-vdW is close kin to rev-vdW-DF2, so their agreement shows little, and RPBE has no dispersion, so it binds large fragments too weakly. A star marks what is adsorbed. Each fragment is alone in its cell on a clean face, where a film that grows is crowded and rough. Energies are electronic, with no zero-point energy unless they say so. Against 15 barriers of small molecules on Ru, Rh, Ir and NiAl, derived from measurements (three are those of functionals that match molecular beams, one of them RPBE), the mean absolute error was 0.41 eV (46% of the mean size) in rev-vdW-DF2, 0.50 (55%) in r²SCAN+rVV10, 0.35 (39%) in optB88-vdW and 0.16 (18%) in RPBE. On average rev-vdW-DF2 put the 7 from the gas 0.56 eV (77%) too low, the 5 splittings on the surface 0.29 eV (31%) too low and the 3 recombinations 0.28 eV (22%) too high. In rev-vdW-DF2, 29 differences between them of over 0.2 eV (0.87 on average) were 58% off, and 86% had the right sign. So rev-vdW-DF2 missed our pass mark (0.2 eV and 25%, with differences under 50% off and 85% right in sign). RPBE met it. Trends between faces are barely tested. No measured case had a halogen, a precursor or a large ligand, or was on Mo or a silicide. In all 26 whole reactions that were checked against tabulated enthalpies (of metal halides, carbonyls and RuO₄), all four methods put the way from the gaseous precursor to the film too far uphill, by a mean 1.6 to 1.9 eV a molecule (47% to 57% of the mean size). Their spread doesn't show this error, and how it's shared among the steps is unknown."], "members": [{"member": "MnP-type RhSi(011)", "note": "On a rigid slab the saddle has no imaginary mode, so its lowest one is left out of the rates. ", "rev-vdW-DF2": 0.21, "r²SCAN+rVV10": 0.28, "optB88-vdW": 0.24, "RPBE": 0.28}, {"member": "Rh(111)", "rev-vdW-DF2": 0.2, "r²SCAN+rVV10": 0.26, "optB88-vdW": 0.21, "RPBE": 0.0}], "agreement": {"margin": 0.05, "all methods but RPBE": {"on_each_member's_sign": {"agree": 2, "disagree": 0}, "on_each_pair's_order": {"agree": 0, "disagree": 0, "too_close_to_tell": 1}}, "all methods": {"on_each_member's_sign": {"agree": 1, "disagree": 0, "too_close_to_tell": 1}, "on_each_pair's_order": {"agree": 0, "disagree": 0, "too_close_to_tell": 1}}, "r²SCAN+rVV10 against rev-vdW-DF2": {"on_each_member's_sign": {"agree": 2, "disagree": 0}, "on_each_pair's_order": {"agree": 0, "disagree": 0, "too_close_to_tell": 1}, "mean_difference": 0.065, "mean_absolute_difference_as_percent_of_the_mean_size": 31.7, "mean_absolute_difference_in_changes_between_members_as_percent_of_their_mean_size": null}, "optB88-vdW against rev-vdW-DF2": {"on_each_member's_sign": {"agree": 2, "disagree": 0}, "on_each_pair's_order": {"agree": 0, "disagree": 0, "too_close_to_tell": 1}, "mean_difference": 0.02, "mean_absolute_difference_as_percent_of_the_mean_size": 9.8, "mean_absolute_difference_in_changes_between_members_as_percent_of_their_mean_size": null}, "RPBE against rev-vdW-DF2": {"on_each_member's_sign": {"agree": 1, "disagree": 0, "too_close_to_tell": 1}, "on_each_pair's_order": {"agree": 0, "disagree": 0, "too_close_to_tell": 1}, "mean_difference": -0.065, "mean_absolute_difference_as_percent_of_the_mean_size": 65.9, "mean_absolute_difference_in_changes_between_members_as_percent_of_their_mean_size": null}}}]}